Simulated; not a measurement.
{"formula": "Cu2Ga2SeS3", "space_group": "C2", "property": "point defect", "of": {"defect": "N on S's site", "site": ["S", "2b", 0, 0.2353, 0.5]}, "method": {"name": "HSE06 supercell at one k-point, with the atoms held where r²SCAN left them after a search in PBEsol, and corrected for its size", "program": "VASP 6.6.1, with our DFT code for the band gap and the permittivities, and pydefect 0.10.1 for the correction", "known_error": "Only two deep acceptors' levels were checked, which were 0.06 and 0.13 eV deeper than measured; it binds localised holes less deeply than our study in r²SCAN, by up to 2 eV in the widest gaps."}, "notes": ["Charges from +1 to −1 were calculated, in a supercell of 48 atoms whose images lie 10.0 Å apart. There, at one mean-value k-point, away from Γ, VASP relaxed eleven defect structures with PBEsol, and then, with r²SCAN, the best at each charge that the defect held. A relaxation stops, often at its first step in the second functional, once it is predicted to gain under 4 meV more in the first or 8 meV in the second, and that gain is counted. One that runs out of steps may have up to 50 meV left. The size correction (after Kumagai and Oba) uses a static permittivity of 9.9 to 10.7 by axis. Of two sites it is on the one that is lowest at a charge of −1, by 0.06 eV in PBEsol. Its other charges were started only there, and on another site its levels may differ.", "Only the nearest neighbours are listed, so longer bonds may be left out.", "The remaining notes are on the crystal's structure and ground state.", "r²SCAN puts Cu's and Ag's filled d levels too high, so such a compound's gap is typically 0.6 to 1.1 eV too narrow, and can close."], "values": {"host_band_gap_eV": 1.93, "stable_charges": [0, -1], "further_charges_may_be_stable": true, "transition_levels": [{"charges": "0/-1", "above_valence_band_eV": 0.34, "below_conduction_band_eV": 1.59}]}, "structure": {"cell": {"a": 11.926, "b": 5.38, "c": 5.397, "beta": 116.67}, "sites": [["Cu", "4c", 0.1324, 0, 0.8679], ["Ga", "4c", 0.1267, 0.4804, 0.3825], ["Se", "2a", 0, 0.7444, 0], ["S", "2b", 0, 0.2353, 0.5], ["S", "4c", 0.2498, 0.2355, 0.2522]], "relaxed_in": "r²SCAN", "starting_structure": "a calculated one from the Open Quantum Materials Database"}, "ground_state": {"method": "r²SCAN", "program": "our DFT code", "energy_above_hull_meV_per_atom": 5, "magnetic_order": "none"}, "notes_on_the_results": {"notes": ["VASP then ran HSE06 on three of the defect's structures and on the perfect cell, with the atoms held. Those are the states that were stable in r²SCAN or might become so, and the hybrid hasn't tested any other charge. The valence-band top is the perfect cell's highest level, moved by r²SCAN's step from its k-point to the true top, and the gap of 1.9 eV is HSE06's by our DFT code.", "As the Fermi level rises through the gap, the defect's charge goes from 0 to −1. (0/−1) lies 0.34 eV above the valence-band top and 1.59 eV below the conduction-band bottom. No positive state was found to be stable in the gap (but no starting structure put a second hole into the first one's distortion).", "Counting from the valence-band top, the study from r²SCAN's energies, in the same gap, has (0/−1) at 0.38 eV. That study's energy at a charge of 0 isn't plain r²SCAN's, whose self-interaction tends to spread a carrier. The trapped hole's energy is taken from its orbital, as calculated in the same structure without that carrier.", "At a charge of −1, it has 2 Ga at 1.90 Å and 2 Cu at 1.99 Å, where S had 2 Cu at 2.29 Å and 2 Ga at 2.30 Å. At a charge of 0, with one unpaired electron and 78% of the atoms' spin on two Cu and one N, it has 2 Ga at 1.92 Å and 2 Cu at 1.96 Å, where S had 2 Cu at 2.29 Å and 2 Ga at 2.30 Å.", "With self-interaction taken out, the study in r²SCAN traps a hole 0.38 eV from the valence-band top, at a charge of 0. Methods can differ by half an eV or more on such a carrier, even on one structure."]}, "run_times": {"this_property": ["Our DFT code, r²SCAN single point (8 atoms, 60 k-points): 6 s on 4 vCPUs (AMD EPYC).", "Our DFT code, HSE06 single point (8 atoms, 5×5×5 k-mesh): 72 s on 16 vCPUs (AMD EPYC).", "Our DFT code, r²SCAN single point with band energies (8 atoms, 128 k-points, bands at 4 k-points): 9 s on 4 vCPUs (AMD EPYC).", "Our DFT code, r²SCAN DFPT Γ-point phonons, permittivity and Born charges with their ground state (8 atoms, 128 k-points, 432-point k-mesh for the density and further k-points of its own for the field's response): 2.0 min on 16 vCPUs (AMD EPYC).", "pydefect, finite-size charge corrections, 15 runs: 2 to 3 s each on 4 vCPUs (AMD EPYC), summing to 33 s.", "Its runs, timed or not, include those on the perfect crystal, and the semilocal search for the defect's structures."]}}